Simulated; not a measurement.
{"formula": "FeAu2", "space_group": "C2/m", "property": "Mössbauer parameters", "of": {"nucleus": "197Au"}, "method": {"name": "r²SCAN", "program": "dft", "known_error": "Those of linear gold(I) were 11 to 38% too small, and those of square-planar gold(III) up to 1.9 mm/s off, most of all where the measured one is near zero. These runs use the DFT code's usual PAW data, as the ground state did."}, "notes": ["The hyperfine field rests on the calculated magnetic order, leaves out its orbital and dipolar parts, which can be as large, and isn't given as a value. It has hardly been tested at this nucleus, and may be several times off.", "Spin–orbit coupling is left out, which can move the gradients at and beside Au. In our tests it moved some heavy elements' by next to nothing, and Bi's in Bi₂Se₃ by over half.", "The gradients are those of the magnetic state, whose order, uneven filling of the orbitals or slight distortion can give a site a gradient or an asymmetry that the structure's symmetry forbids.", "The remaining notes are on the crystal's structure and ground state.", "r²SCAN puts the magnetic metals Cr, Fe and Co too low in energy beside many of their compounds, so one that has been made can seem unstable, most of all where that element is among its competing phases.", "r²SCAN can give a metal moments that are too large, or that the real one lacks, and can choose the wrong order."], "caution": "The crystal's structure or ground state is in some doubt; see the notes after the results.", "structure": {"cell": {"a": 9.449, "b": 2.955, "c": 7.405, "beta": 112.45}, "sites": [["Fe", "4i", 0.1857, 0, 0.0789], ["Au", "4i", 0.1663, 0, 0.5951], ["Au", "4i", 0.4947, 0, 0.7807]], "relaxed_in": "r²SCAN", "starting_structure": "a calculated one from the Alexandria database"}, "values": {"sites": {"Au1": {"isomer_shift_mm_per_s": null, "quadrupole_splitting_mm_per_s": -0.46, "Vzz_1e21_V_per_m2": -4.26, "asymmetry": 0.39, "Vzz_axis": "at 85° to its shortest bond (to Fe)", "contact_hyperfine_field_T": null}, "Au2": {"isomer_shift_mm_per_s": null, "quadrupole_splitting_mm_per_s": -0.46, "Vzz_1e21_V_per_m2": -3.97, "asymmetry": 0.71, "Vzz_axis": "at 63° to its shortest bond (to Fe)", "contact_hyperfine_field_T": null}}}, "ground_state": {"method": "r²SCAN", "program": "dft", "energy_above_hull_meV_per_atom": 50, "magnetic_order": "antiferromagnetic", "kind_of_order_is_decided_in_this_method": false}, "notes_on_the_results": {"notes": ["The parameters are for atoms at rest. Velocities are for the γ ray of 77.3 keV. The splitting has the sign of eQVzz, for the ground level's tabulated quadrupole moment Q of +547 mb (Stone, IAEA, INDC(NDS)-0833, 2021). A site's number counts its element's sites in the structure's order.", "At Au1 the isomer shift comes out as +0.56 mm/s.", "At Au1 the calculation gives a contact hyperfine field of size 83.4 T.", "At Au2 the isomer shift comes out as +1.79 mm/s.", "At Au2 the calculation gives a contact hyperfine field of size 127.7 T.", "By Löwdin's projections in the DFT code, Au1's d orbitals hold 9.75 electrons, and dxy + dx²−y² − (dxz + dyz)/2 − dz² is −0.01, with z along the axis of Vzz; Au2's d orbitals hold 9.71 electrons, and dxy + dx²−y² − (dxz + dyz)/2 − dz² is +0.02, with z along the axis of Vzz. These counts move charge from anions to cations, so they compare only between sites with like neighbours, and to about 0.03 electron. A positive imbalance makes Vzz more positive, but uneven p orbitals, which aren't counted, often outweigh it.", "The isomer shift is against a source in Pt, from the density at the nucleus by a straight line that is fitted to the measured shifts of 12 sites. It misses those by nearly a fifth of their range, so the shift isn't given as a value.", "The remaining notes are on the crystal's structure and ground state.", "The magnetic order is undecided, since the lowest states are too close to rank with confidence."]}, "run_times": {"this_property": ["r²SCAN single point with electric field gradients (12 atoms, 1,152 k-points, spin-polarised): 2.5 min on 16 vCPUs (Intel Xeon).", "r²SCAN single point with electric field gradients on a coarser k-mesh as a check (12 atoms, 480 k-points, spin-polarised): 3.0 min on 16 vCPUs (Intel Xeon).", "r²SCAN single point (12 atoms, 480 k-points, spin-polarised): 63 s on 16 vCPUs (AMD EPYC).", "Together these used 1.7 vCPU-hours."]}}